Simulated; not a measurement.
{"formula": "Ru6ZnGa5", "space_group": "Cmmm", "property": "Mössbauer parameters", "of": {"nucleus": "99Ru"}, "method": {"name": "r²SCAN", "program": "dft", "known_error": "In our tests its isomer shifts missed 11 measured ones by 0.06 mm/s on average, of a range of 1.9."}, "notes": ["The parameters are for atoms at rest. Velocities are for the γ ray of 89.4 keV. The coupling is eQVzz, for the excited level's tabulated quadrupole moment Q of +231 mb (Stone, IAEA, INDC(NDS)-0833, 2021). A site's number counts its element's sites in the structure's order.", "The hyperfine field rests on the calculated magnetic order, leaves out its orbital and dipolar parts, which can be as large, and isn't given as a value. In our tests on two oxides, with parallel spins, it was 0.9 and 2.9 times the measured one.", "The isomer shift is against Ru metal, from the density at the nucleus by a straight line that is fitted to the measured shifts of 11 sites. Four of those are complex ions, which we calculated in salts of our own choice. We haven't compared this nucleus's calculated couplings with measured ones.", "The gradients are those of the magnetic state, whose order, uneven filling of the orbitals or slight distortion can give a site a gradient or an asymmetry that the structure's symmetry forbids."], "caution": "Some of these results are doubtful; see the notes after them.", "structure": {"cell": {"a": 4.241, "b": 12.727, "c": 5.999}, "sites": [["Ru", "4k", 0, 0, 0.2549], ["Ru", "8n", 0, 0.3317, 0.2502], ["Zn", "2b", 0.5, 0, 0], ["Ga", "2c", 0.5, 0, 0.5], ["Ga", "4i", 0, 0.1635, 0], ["Ga", "4j", 0, 0.1669, 0.5]], "relaxed_in": "r²SCAN", "starting_structure": "a calculated one from the Alexandria database"}, "values": {"sites": {"Ru1": {"isomer_shift_mm_per_s": -0.56, "quadrupole_coupling_mm_per_s": 0.05, "Vzz_1e21_V_per_m2": 0.65, "asymmetry": 0.06, "Vzz_axis": "along a", "contact_hyperfine_field_T": null}, "Ru2": {"isomer_shift_mm_per_s": -0.57, "quadrupole_coupling_mm_per_s": -0.03, "contact_hyperfine_field_T": null}}, "mean_isomer_shift_mm_per_s": -0.57}, "ground_state": {"method": "r²SCAN", "program": "dft", "energy_above_hull_meV_per_atom": 34, "magnetic_order": "ferromagnetic", "kind_of_order_is_decided_in_this_method": false}, "notes_on_the_results": {"notes": ["At Ru1, a coarser mesh of k-points changes the quadrupole coupling by 0.01 mm/s.", "At Ru1 the calculation gives a contact hyperfine field of −8.1 T, counted as positive along the crystal's net spin moment.", "At Ru2, a coarser mesh of k-points changes the quadrupole coupling by 0.01 mm/s.", "So its gradient, in 10²¹ V/m², isn't given as a value: Vzz = −0.37 along a and η = 0.62.", "At Ru2 the calculation gives a contact hyperfine field of −7.7 T, counted as positive along the crystal's net spin moment.", "By Löwdin's projections, Ru1's d orbitals hold 7.57 electrons, and dxy + dx²−y² − (dxz + dyz)/2 − dz² is −0.02, with z along the axis of Vzz; Ru2's d orbitals hold 7.53 electrons, and dxy + dx²−y² − (dxz + dyz)/2 − dz² is +0.01, with z along the axis of Vzz. These counts move charge from anions to cations, so they compare only between sites with like neighbours, and to about 0.03 electron. A positive imbalance makes Vzz more positive, but uneven p orbitals, which aren't counted, often outweigh it.", "The remaining notes are on the crystal's structure and ground state.", "The magnetic order is undecided, since the lowest states are too close to rank with confidence. DFT often gives a metal weak moments that the real one lacks, so this one's may not be real.", "The ground state leaves out spin–orbit coupling, which is strong on Ru, and can change or remove the moments, and with them the order and any gap."]}, "run_times": {"this_property": ["r²SCAN single point with electric field gradients, 2 runs (12 atoms, spin-polarised): 18 s (540 k-points) and 45 s (1,152 k-points) on 16 vCPUs (AMD EPYC).", "r²SCAN single point (12 atoms, 540 k-points, spin-polarised): 43 s on 16 vCPUs (AMD EPYC).", "Together these used 28 vCPU-minutes."]}}